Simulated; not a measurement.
{"formula": "Ba3SrGa2", "space_group": "Pmc2_1", "property": "orbital make-up of the electronic states", "method": {"name": "r²SCAN, with Löwdin's projections of the states", "program": "our DFT code", "known_error": "In our tests on 61 crystals, our DFT code and VASP agreed within 0.05 eV on a centre and 1 point on a share nine times in ten, but another choice of orbitals often changes a share by 10 to 60% of itself, and typically moves a centre by 0.1 eV, or by 0.3 for an early metal's d and 0.7 for a metal's p."}, "notes": ["Our DFT code projects the states on free atoms' orbitals, made orthogonal by Löwdin's method, and our own script averages over energy, so counts and shares are approximate.", "A shell's centre is the mean energy of the middle 80% of its filled states, over all its element's atoms, and its marks are the means around their 10% and 90% points. Its count includes its share of the bonds, so a formally empty shell has one too.", "Energies are from the Fermi level, and states are counted down to −17 eV. A shell may have gaps between its marks, so its centre is a mean and needn't be a level. Weight in a distant band can pull a mark far out, and the centre too.", "Densities of states are of both spins, and are converged to about 5%, except beside narrow peaks and in dips. Those at the Fermi level are averaged over about 0.1 eV, so beside a steep edge they take in its tail.", "The rest of the states lies in shells that aren't named, such as most elements' outer s, or in no orbital, as between the atoms. Most metals' empty p shells aren't projected on, so their neighbours' counts and shares take in part of that weight.", "The empty d shells of Ba and Sr are projected on for the shares, and not for the counts.", "The d shells of Ba and Sr are wide enough to take in part of the neighbours' states, so their weight at the Fermi level can be too high.", "These states are calculated without spin–orbit coupling, which would split Ba 5p."], "caution": "The crystal's structure or ground state is in some doubt; see the notes after the results.", "values": {"filled_shells": {"Ba 5p": {"electrons_per_atom": 6.0, "centre_eV": -14.07, "lower_mark_eV": -14.5, "upper_mark_eV": -13.8}, "Ga 4s": {"electrons_per_atom": 1.7, "centre_eV": -5.35, "lower_mark_eV": -5.7, "upper_mark_eV": -4.7}, "Ga 4p": {"electrons_per_atom": 3.3, "centre_eV": -0.71, "lower_mark_eV": -2.4, "upper_mark_eV": -0.1}}, "states_at_the_fermi_level_per_eV_per_atom": 0.97, "mean_states_per_eV_per_atom_in_ranges_from_the_fermi_level": {"−1.5 to 0 eV": 0.96, "−0.3 to 0 eV": 1.3, "0 to 0.3 eV": 0.84, "0 to 1.5 eV": 0.78}, "shares_at_the_fermi_level_percent": {"Ga 4p": 49, "Ba 5d": 34, "Sr 4d": 9, "the rest": 8}, "states_at_the_fermi_level_per_eV_per_atom_of_its_element": {"Ba 5d": 0.66, "Sr 4d": 0.53, "Ga 4s": 0.014, "Ga 4p": 1.42}}, "structure": {"cell": {"a": 5.634, "b": 10.467, "c": 8.047}, "sites": [["Ba", "2a", 0, 0.0749, 0], ["Ba", "2a", 0, 0.3293, 0.3572], ["Ba", "2b", 0.5, 0.17, 0.6746], ["Sr", "2b", 0.5, 0.4302, 0.0302], ["Ga", "2a", 0, 0.3565, 0.7793], ["Ga", "2b", 0.5, 0.1513, 0.2509]], "relaxed_in": "r²SCAN", "starting_structure": "a calculated one from the Alexandria database"}, "ground_state": {"method": "r²SCAN", "program": "our DFT code", "energy_above_hull_meV_per_atom": 41, "magnetic_order": "antiferromagnetic", "kind_of_order_is_decided_in_this_method": false}, "notes_on_the_results": {"notes": ["Within 1.5 eV of the Fermi level the density of states, per eV and atom and averaged over about 0.1 eV, is highest (1.53) at +1.20 eV. Within 1.5 eV of the Fermi level it is lowest (0.092) at +0.60 eV.", "The remaining notes are on the crystal's structure and ground state.", "The magnetic order is undecided, since the lowest states are too close to rank with confidence. DFT often gives a metal weak moments that the real one lacks, so this one's may not be real."]}, "run_times": {"this_property": ["Our DFT code, r²SCAN single point with density of states, 4 runs (24 atoms, 105 k-points, 384-point k-mesh for the density of states, spin-polarised): 10 to 15 min each on 16 vCPUs (AMD EPYC), summing to 52 min.", "Of these, the runs added for the analysis of the shells (methods run: r²SCAN) used 6.9 vCPU-hours.", "Of these, the runs added for the analysis of the Fermi level (methods run: r²SCAN) used 6.9 vCPU-hours.", "A calculation may also rest on runs that weren't added for it."]}}